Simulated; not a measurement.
{"material": "amorphous Sr₀.₇Si₀.₃O₀.₇₉N₀.₃₄ on GaN", "family": "amorphous insulators on GaN and silicon carbide", "design": {"channel": "GaN", "host": "Sr", "guest": "Si", "share": 0.3, "nitrogen": 0.3}, "what": "one cell of amorphous Sr₀.₇Si₀.₃O₀.₇₉N₀.₃₄", "formula": "Sr37N18O42Si16", "method": "Quenched from the melt with the learned potential PET-MAD, which also gave the vibrations, and relaxed with its cell in r²SCAN (our DFT code). The gap with vibrations is from one snapshot, so its difference from the gap at rest is noisy. A gap is at Γ. It passes over one filled level for every 20 anions, and up to as many empty ones that are spread over fewer than ten atoms. The optical permittivity is from r²SCAN in VASP.", "check_against_measurements": {"summary": "Barriers for holes were compared with 18 photoemission values from three groups, mostly of simple oxides on GaN. A change of insulator within one group's values was 0.63 eV off, against 1.03 eV for predicting no change, but among the metal oxides alone it was hardly better than predicting no change. Barriers for electrons failed the same check (1.6 eV off, no better than no change), and oxynitrides, the interface's own dipole and the other properties are unchecked.", "properties": {"barrier for holes": {"bar": "missed, with an error in a change of 0.63 eV, where 0.5 was allowed and predicting no change gives 1.03", "least_change_taken_as_resolved": "0.65 eV"}}, "failed": {"barrier for electrons": "an error in a change of 1.63 eV, against a bar of 0.50 and 1.60 for predicting no change"}}, "known_limit": "Against 12 measured cases on GaN and SiC, ten of this method's conduction edges were within about 0.8 eV, as often high as low. MgO's was about 3 eV too low, and that of an oxide of Al and Ti 1.5 eV too high. So a change in the barrier for electrons between insulators was no better than predicting none.", "caveats": ["By our own rule, a cell is partly crystallised if its cations' strongest Bragg peak is over half a perfect crystal's. Glassy ones have 0.15 to 0.4 of it, and some lie between.", "The hybrid's gaps of these glasses can miss those of real films by about 2 eV either way. Silica's is 9.9 eV against a measured 8.9 (Afanas'ev and Stesmans, 2000), and MgO's barriers on GaN are 2.3 eV for holes and 0.1 for electrons, against a measured 1.2 and 2.8 (Supardan and colleagues, 2019)."], "quench_ps": 13.8, "partly_crystallised": false, "gap_ev": {"r2scan": 1.992, "hse06": 2.685, "dielectric_dependent_pbe0": 3.371, "dielectric_dependent_pbe0_with_vibrations": 2.954}, "cations": {"Si": {"anions_around": 4.0, "median_bond_angstrom": 1.685}, "Sr": {"anions_around": 5.432, "median_bond_angstrom": 2.568}}, "largest_force_left_ev_angstrom": 0.089, "structure_from_learned_potential": {"lattice_angstrom": [[12.4, 0.0, 0.0], [0.0, 12.4, 0.0], [0.0, 0.0, 12.4]], "sites_fractional": [["O", 0.0872, 0.6818, 0.1535], ["O", 0.5671, 0.4679, 0.0107], ["Sr", 0.7469, 0.3375, 0.2928], ["Sr", 0.3743, 0.694, 0.4633], ["Si", 0.4986, 0.2183, 0.7287], ["O", 0.1153, 0.4094, 0.6124], ["N", 0.7795, 0.4173, 0.0661], ["Sr", 0.8336, 0.5864, 0.6731], ["Si", 0.5809, 0.608, 0.5041], ["N", 0.9461, 0.1678, 0.8879], ["Si", 0.8897, 0.0737, 0.8059], ["O", 0.6216, 0.9073, 0.6468], ["O", 0.6548, 0.0548, 0.4302], ["Si", 0.1142, 0.5721, 0.0842], ["Si", 0.613, 0.1513, 0.1679], ["Si", 0.5311, 0.5916, 0.7326], ["Sr", 0.2717, 0.6655, 0.6947], ["O", 0.3157, 0.8718, 0.4109], ["Sr", 0.7378, 0.8497, 0.4622], ["O", 0.6122, 0.4947, 0.7791], ["N", 0.5216, 0.5811, 0.3834], ["O", 0.1112, 0.8593, 0.3517], ["Sr", 0.6681, 0.6555, 0.2575], ["Sr", 0.5612, 0.0321, 0.8742], ["O", 0.1801, 0.0447, 0.4117], ["N", 0.8761, 0.6778, 0.855], ["Sr", 0.9809, 0.0171, 0.5275], ["Si", 0.5246, 0.4535, 0.3318], ["O", 0.1505, 0.8899, 0.5592], ["O", 0.8444, 0.7317, 0.3434], ["O", 0.9331, 0.9595, 0.0922], ["N", 0.9986, 0.5008, 0.0572], ["Sr", 0.5109, 0.8707, 0.1012], ["Sr", 0.1012, 0.0217, 0.9209], ["O", 0.5648, 0.2328, 0.8426], ["Sr", 0.8049, 0.8749, 0.2145], ["Sr", 0.4869, 0.9571, 0.3473], ["N", 0.6031, 0.7123, 0.7432], ["O", 0.2084, 0.2441, 0.3472], ["Sr", 0.3406, 0.1695, 0.9162], ["N", 0.8647, 0.0059, 0.3587], ["O", 0.0237, 0.5132, 0.4415], ["Si", 0.1934, 0.174, 0.4588], ["Sr", 0.0561, 0.2399, 0.7163], ["O", 0.1896, 0.4931, 0.1617], ["O", 0.7278, 0.1447, 0.2419], ["N", 0.3018, 0.1902, 0.5416], ["Sr", 0.3363, 0.4114, 0.5759], ["Sr", 0.7775, 0.8432, 0.763], ["Sr", 0.7657, 0.36, 0.8521], ["Sr", 0.2993, 0.9452, 0.7067], ["O", 0.7582, 0.046, 0.8304], ["Sr", 0.0323, 0.8068, 0.7178], ["O", 0.5134, 0.143, 0.2517], ["Sr", 0.1988, 0.4434, 0.3482], ["N", 0.2119, 0.1316, 0.7615], ["O", 0.6228, 0.059, 0.076], ["Si", 0.8605, 0.5314, 0.0344], ["Si", 0.5502, 0.7962, 0.6471], ["O", 0.7991, 0.2121, 0.4329], ["Si", 0.6451, 0.4108, 0.0985], ["N", 0.8169, 0.6468, 0.1019], ["O", 0.0752, 0.1926, 0.5145], ["Sr", 0.9414, 0.5956, 0.2546], ["N", 0.6059, 0.4606, 0.2204], ["O", 0.896, 0.1076, 0.6766], ["N", 0.8476, 0.5526, 0.8891], ["O", 0.583, 0.3651, 0.4138], ["O", 0.4186, 0.8022, 0.6453], ["Sr", 0.345, 0.2271, 0.2008], ["O", 0.5816, 0.2348, 0.6264], ["Sr", 0.3951, 0.5148, 0.1244], ["Sr", 0.9637, 0.7762, 0.0153], ["Sr", 0.7056, 0.088, 0.625], ["Sr", 0.2469, 0.7839, 0.2195], ["N", 0.4352, 0.0961, 0.7184], ["O", 0.3248, 0.3343, 0.0319], ["Si", 0.1954, 0.9141, 0.438], ["Sr", 0.4442, 0.4103, 0.8796], ["O", 0.3552, 0.9626, 0.1916], ["Si", 0.3158, 0.1767, 0.6817], ["O", 0.2285, 0.1062, 0.0782], ["Si", 0.7682, 0.0981, 0.3699], ["O", 0.8391, 0.3883, 0.6681], ["O", 0.4, 0.711, 0.1168], ["O", 0.7074, 0.5769, 0.5134], ["Si", 0.1037, 0.5328, 0.5572], ["Sr", 0.0374, 0.5454, 0.8367], ["O", 0.1896, 0.8986, 0.0718], ["Sr", 0.6581, 0.4043, 0.5978], ["O", 0.6152, 0.8481, 0.263], ["N", 0.4967, 0.5578, 0.6026], ["Sr", 0.134, 0.3349, 0.048], ["O", 0.6234, 0.2721, 0.1121], ["O", 0.401, 0.4077, 0.3038], ["Sr", 0.8216, 0.1045, 0.0344], ["O", 0.5733, 0.7456, 0.5188], ["Sr", 0.9433, 0.3393, 0.5138], ["O", 0.1995, 0.81, 0.802], ["Sr", 0.673, 0.6302, 0.9304], ["O", 0.1795, 0.5986, 0.9724], ["Sr", 0.5004, 0.1988, 0.452], ["Sr", 0.3062, 0.7554, 0.9474], ["Si", 0.2935, 0.9853, 0.0748], ["N", 0.0455, 0.6215, 0.6431], ["N", 0.2281, 0.5717, 0.5076], ["O", 0.9467, 0.9515, 0.8213], ["Sr", 0.0555, 0.0082, 0.233], ["O", 0.42, 0.5941, 0.8086], ["N", 0.3823, 0.2962, 0.7287], ["N", 0.3789, 0.9713, 0.9691], ["O", 0.8804, 0.8403, 0.5919], ["Sr", 0.9984, 0.7363, 0.4671]]}, "structure_after_r2scan": {"lattice_angstrom": [[11.988, 0.088, 0.628], [0.088, 12.434, 0.019], [0.628, 0.019, 12.959]], "sites_fractional": [["O", 0.0723, 0.731, 0.0643], ["O", 0.5825, 0.4299, 0.0033], ["Sr", 0.7451, 0.3748, 0.3264], ["Sr", 0.3752, 0.6891, 0.4691], ["Si", 0.4693, 0.1964, 0.7405], ["O", 0.1037, 0.4189, 0.6462], ["N", 0.7972, 0.4025, 0.0622], ["Sr", 0.817, 0.5678, 0.6779], ["Si", 0.5913, 0.569, 0.49], ["N", 0.8484, 0.1557, 0.8862], ["Si", 0.8425, 0.0423, 0.816], ["O", 0.6155, 0.8788, 0.6226], ["O", 0.6392, 0.0622, 0.4406], ["Si", 0.1123, 0.6123, 0.0158], ["Si", 0.6346, 0.1535, 0.1968], ["Si", 0.5329, 0.5618, 0.7167], ["Sr", 0.2615, 0.6714, 0.737], ["O", 0.3335, 0.8875, 0.4372], ["Sr", 0.7405, 0.8539, 0.45], ["O", 0.617, 0.4746, 0.769], ["N", 0.5252, 0.5723, 0.3804], ["O", 0.1492, 0.8647, 0.3271], ["Sr", 0.679, 0.66, 0.2566], ["Sr", 0.624, 0.1115, 0.9509], ["O", 0.1887, 0.0523, 0.4177], ["N", 0.8294, 0.661, 0.849], ["Sr", 0.9686, 0.0181, 0.522], ["Si", 0.5074, 0.4549, 0.3182], ["O", 0.1311, 0.8843, 0.5334], ["O", 0.8648, 0.7464, 0.3273], ["O", 0.9731, 0.0148, 0.1006], ["N", 0.0015, 0.5247, 0.0243], ["Sr", 0.5597, 0.8637, 0.0926], ["Sr", 0.091, 0.985, 0.9256], ["O", 0.5577, 0.2308, 0.8238], ["Sr", 0.8284, 0.9223, 0.2164], ["Sr", 0.4929, 0.9555, 0.3306], ["N", 0.5986, 0.6848, 0.7239], ["O", 0.2624, 0.2536, 0.4111], ["Sr", 0.3111, 0.1714, 0.9485], ["N", 0.861, 0.029, 0.371], ["O", 0.0246, 0.5204, 0.4821], ["Si", 0.1974, 0.1676, 0.4928], ["Sr", 0.0058, 0.2225, 0.7316], ["O", 0.2012, 0.5693, 0.0993], ["O", 0.7274, 0.1842, 0.278], ["N", 0.2748, 0.1499, 0.5929], ["Sr", 0.3274, 0.4023, 0.6094], ["Sr", 0.759, 0.8176, 0.7464], ["Sr", 0.747, 0.3544, 0.8583], ["Sr", 0.3067, 0.9444, 0.6308], ["O", 0.7116, 0.9955, 0.817], ["Sr", 0.033, 0.8273, 0.7031], ["O", 0.5139, 0.1382, 0.2606], ["Sr", 0.1994, 0.4432, 0.3795], ["N", 0.1649, 0.1378, 0.8139], ["O", 0.6873, 0.0527, 0.1287], ["Si", 0.8531, 0.5288, 0.0241], ["Si", 0.5537, 0.7635, 0.6292], ["O", 0.7759, 0.2298, 0.4631], ["Si", 0.6568, 0.3943, 0.0988], ["N", 0.8045, 0.6398, 0.0958], ["O", 0.066, 0.1939, 0.5289], ["Sr", 0.9625, 0.6294, 0.2095], ["N", 0.6023, 0.4537, 0.2097], ["O", 0.8797, 0.0665, 0.6902], ["N", 0.8237, 0.546, 0.8908], ["O", 0.5375, 0.354, 0.3941], ["O", 0.418, 0.7768, 0.6344], ["Sr", 0.3612, 0.2509, 0.2131], ["O", 0.5408, 0.2092, 0.6254], ["Sr", 0.4098, 0.5199, 0.1065], ["Sr", 0.9045, 0.7755, 0.9787], ["Sr", 0.6732, 0.0608, 0.6404], ["Sr", 0.2598, 0.7689, 0.1356], ["N", 0.3997, 0.0756, 0.7537], ["O", 0.3251, 0.3413, 0.0465], ["Si", 0.2036, 0.917, 0.4241], ["Sr", 0.4398, 0.396, 0.881], ["O", 0.3795, 0.9171, 0.188], ["Si", 0.2772, 0.1611, 0.7279], ["O", 0.27, 0.102, 0.1392], ["Si", 0.7582, 0.1204, 0.3925], ["O", 0.8417, 0.369, 0.6803], ["O", 0.4637, 0.703, 0.0542], ["O", 0.7175, 0.5127, 0.4768], ["Si", 0.1039, 0.5391, 0.5831], ["Sr", 0.0241, 0.519, 0.8158], ["O", 0.2495, 0.928, 0.0316], ["Sr", 0.661, 0.3598, 0.6029], ["O", 0.6361, 0.8463, 0.2604], ["N", 0.5136, 0.519, 0.5954], ["Sr", 0.1302, 0.384, 0.0834], ["O", 0.6352, 0.2548, 0.1121], ["O", 0.3797, 0.4444, 0.2813], ["Sr", 0.8686, 0.1782, 0.0689], ["O", 0.5981, 0.7059, 0.5125], ["Sr", 0.9452, 0.3452, 0.516], ["O", 0.2098, 0.86, 0.7823], ["Sr", 0.6286, 0.6185, 0.9264], ["O", 0.1681, 0.6156, 0.8978], ["Sr", 0.4712, 0.1899, 0.4593], ["Sr", 0.385, 0.9029, 0.8649], ["Si", 0.3432, 0.9952, 0.0934], ["N", 0.0436, 0.6373, 0.6603], ["N", 0.2374, 0.5602, 0.5274], ["O", 0.9146, 0.9302, 0.8449], ["Sr", 0.0918, 0.0389, 0.2342], ["O", 0.4134, 0.5585, 0.789], ["N", 0.3517, 0.2786, 0.7582], ["N", 0.452, 0.0198, 0.0053], ["O", 0.8762, 0.8344, 0.5793], ["Sr", 0.0039, 0.729, 0.464]]}, "run_times": ["r²SCAN and HSE06 on the channel's crystal in our DFT code (4 atoms): 11 s on 16 vCPUs (Intel Xeon).", "melt, quench and vibrations of the glass with PET-MAD, 6 runs (113 atoms): 2,794 to 3,001 s each on 4 vCPUs (AMD EPYC).", "r²SCAN relaxation of the glass in our DFT code, 6 runs (113 atoms): 117 to 831 s each on 16 vCPUs (AMD EPYC, Intel Xeon).", "levels of the glass in our DFT code, once with HSE06 and twice with dielectric-dependent PBE0, 6 runs (113 atoms): 263 to 908 s each on 16 vCPUs (AMD EPYC, Intel Xeon).", "melt and quench of the insulator on the channel with PET-MAD, 10 runs (289 atoms): 838 to 3,584 s each on 16 vCPUs (AMD EPYC, Intel Xeon).", "r²SCAN relaxation of the stack in our DFT code, 10 runs (379 atoms): 391 to 1,205 s each on 16 vCPUs (AMD EPYC, Intel Xeon)."]}